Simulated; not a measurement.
{"formula": "VMoRuPt", "space_group": "Pmmm", "property": "Bader charges", "method": {"name": "r²SCAN, with Bader's analysis of the density", "program": "our DFT code", "known_error": "In our tests on over 100 crystals, our DFT code's and VASP's mean charges of an element differed by 0.01 e in the median, and by about 0.3 e at most, in perchlorates, where our DFT code's match a calculation with all the electrons."}, "notes": ["A Bader charge is not an oxidation state: in a salt it's usually smaller, and in an alloy it also counts how the atoms share the space.", "Our own script averages the atoms' charges, and gives any maximum of the density on a bond between two like atoms of a non-metal or metalloid to those atoms.", "Electrons between the atoms, as in an electride, count as an atom's unless the density has a maximum there.", "The values leave out spin–orbit coupling."], "structure": {"cell": {"a": 3.808, "b": 3.815, "c": 3.928}, "sites": [["V", "1a", 0, 0, 0], ["Mo", "1d", 0.5, 0, 0.5], ["Ru", "1g", 0, 0.5, 0.5], ["Pt", "1f", 0.5, 0.5, 0]], "relaxed_in": "r²SCAN", "starting_structure": "a calculated one from the Alexandria database"}, "values": {"mean_charges_e": {"V": 1.13, "Mo": 0.63, "Ru": -0.48, "Pt": -1.28}, "mean_basin_volumes_Å3": {"V": 9.5, "Mo": 13.7, "Ru": 15.6, "Pt": 18.4}}, "ground_state": {"method": "r²SCAN", "program": "our DFT code", "energy_above_hull_meV_per_atom": 61, "magnetic_order": "none"}, "run_times": {"this_property": ["Our DFT code, r²SCAN single point with Bader charges (4 atoms, 3,718 k-points): 37 s on 4 vCPUs (AMD EPYC)."]}}